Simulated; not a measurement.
{"formula": "Ni2PdPt3", "space_group": "P4/mmm", "property": "magnetic moments under pressure", "method": {"name": "r²SCAN, from cells of slightly less and more volume with the shape and atoms relaxed, at 0 K", "program": "dft", "known_error": "In our tests of r²SCAN on three strongly magnetic metals, the net moment's fall with pressure was within 12% of the measured one in two of them, but three times too small in YFe₂, and in 29 crystals whose d ln m/d ln V was 1 or more, another meta-GGA found no magnetic order in half, and typically differed by a factor of two in the rest."}, "notes": ["The values leave out spin–orbit coupling.", "The remaining notes are on the crystal's structure and ground state.", "r²SCAN can give a metal moments that are too large, or that the real one lacks, and can choose the wrong order."], "structure": {"cell": {"a": 2.734, "c": 11.075}, "sites": [["Ni", "2g", 0, 0, 0.3395], ["Pd", "1a", 0, 0, 0], ["Pt", "1d", 0.5, 0.5, 0.5], ["Pt", "2h", 0.5, 0.5, 0.184]], "relaxed_in": "r²SCAN", "starting_structure": "a calculated one from the Alexandria database"}, "values": {"log_moment_slope_with_log_volume": 0.54, "hydrostatic_bulk_modulus_GPa": 230}, "ground_state": {"method": "r²SCAN", "program": "dft", "energy_above_hull_meV_per_atom": 4, "magnetic_order": "ferromagnetic"}, "notes_on_the_results": {"notes": ["With 2% less and more volume (steps of 0.02 in ln V), and the shape and atoms relaxed, in the same magnetic order, the pressure changes by +4.84 and −4.35 GPa, which is a bulk modulus of 230 GPa. Each 1% of volume changes a by 0.30% and c by 0.40%.", "The integral of the spin density's size, which is 0.65 μB per atom, changes by −1.11% when squeezed and by +1.07% when stretched, so d ln m/d ln V is 0.54. The net moment changes by −0.029 and +0.028 μB per formula unit."]}, "run_times": {"this_property": ["r²SCAN relaxation in a fixed cell, 7 runs (6 atoms, 972 k-points, spin-polarised): from 11 s to 17 s (both of those: 3 steps) on 16 vCPUs (AMD EPYC), summing to 91 s."]}}